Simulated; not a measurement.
{"formula": "Li3Cr2ZrS6", "space_group": "C2/m", "property": "electric field gradients and quadrupole couplings", "method": {"name": "r²SCAN", "program": "dft", "known_error": "In our tests on 74 crystals, none a known magnet or with a U, 83 quadrupole couplings lay typically 10% from the measured ones, but small ones can be far off, and in four salts with nearly degenerate d orbitals Fe's Mössbauer splittings were mostly 1.6 to 3 times too large."}, "notes": ["The gradients are for atoms at rest. Vzz is the tensor's principal value of largest size. A coupling is the size of eQVzz/h, for the isotope's tabulated quadrupole moment Q (Stone, IAEA, INDC(NDS)-0833, 2021). A site's number counts its element's sites in the structure's order.", "The gradients are those of the magnetic state, whose order, uneven filling of the orbitals or slight distortion can give a site a gradient or an asymmetry that the structure's symmetry forbids. Where it makes a site's atoms differ, the largest is given. An NQR line leaves out the hyperfine field of that order, which would split it.", "The remaining notes are on the crystal's structure and ground state.", "Without a U, r²SCAN can turn an insulating sulfide or selenide with moments into a metal, as r²SCAN did GaV₄S₈ in our tests, though most such metals had no gap in HSE06 either.", "r²SCAN can give a metal moments that are too large, or that the real one lacks, and can choose the wrong order."], "caution": "Some of these results are doubtful; see the notes after them.", "structure": {"cell": {"a": 6.186, "b": 10.812, "c": 6.385, "beta": 108.4}, "sites": [["Li", "2a", 0, 0, 0], ["Li", "4g", 0, 0.333, 0], ["Cr", "4h", 0, 0.1686, 0.5], ["Zr", "2d", 0, 0.5, 0.5], ["S", "4i", 0.2363, 0, 0.7342], ["S", "8j", 0.2456, 0.1703, 0.266]], "relaxed_in": "r²SCAN", "starting_structure": "a calculated one from the Alexandria database"}, "values": {"sites": {"Li1": {"Vzz_1e21_V_per_m2": -0.03}, "Li2": {"Vzz_1e21_V_per_m2": 0.03}, "Cr": {"Vzz_1e21_V_per_m2": 2.88, "asymmetry": 0.11, "isotope": "53Cr", "quadrupole_coupling_size_MHz": 10.5, "highest_NQR_line_MHz": 5.24}, "Zr": {"Vzz_1e21_V_per_m2": -2.93, "asymmetry": 0.06, "isotope": "91Zr", "quadrupole_coupling_size_MHz": 12.5, "highest_NQR_line_MHz": 3.74}, "S1": {"Vzz_1e21_V_per_m2": -4.21, "asymmetry": 0.35, "isotope": "33S", "quadrupole_coupling_size_MHz": 7.07, "highest_NQR_line_MHz": 3.61}, "S2": {"Vzz_1e21_V_per_m2": -3.08, "asymmetry": 0.42, "isotope": "33S", "quadrupole_coupling_size_MHz": 5.16, "highest_NQR_line_MHz": 2.65}}}, "ground_state": {"method": "r²SCAN", "program": "dft", "energy_above_hull_meV_per_atom": 41, "magnetic_order": "antiferromagnetic"}, "notes_on_the_results": {"notes": ["At Cr, Zr, S1 and S2, a coarser mesh of k-points may change the gradient by up to a quarter, or by 0.04 × 10²¹ V/m² where it is small.", "At Li1 the asymmetry comes out as 0.13, with Vzz towards a neighbouring S, and 7Li's coupling and highest NQR line as 0.032 and 0.016 MHz. Only Vzz is given as a value, and it shows only that the gradient is near zero, since in a metal so small a one may be mostly the k-mesh's noise.", "At Li2 the asymmetry comes out as 0.10, with Vzz towards a neighbouring S, and 7Li's coupling and highest NQR line as 0.028 and 0.014 MHz. Only Vzz is given as a value, and it shows only that the gradient is near zero, since in a metal so small a one may be mostly the k-mesh's noise.", "The remaining notes are on the crystal's structure and ground state.", "The ground state's Fermi level lies about 0.2 eV above a gap of about 1.5 eV, with 2 electrons between them for every 24 atoms."]}, "run_times": {"this_property": ["r²SCAN single point with electric field gradients, 2 runs (24 atoms, spin-polarised): 44 s (504 k-points) and 56 s (256 k-points) on 16 vCPUs."]}}